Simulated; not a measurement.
{"property": "core-level binding energies and their shifts (XPS)", "surface": "Si(100)-(2×1), with one OH and one H on each dimer, and every OH on the same side of the row", "species": "NEt3 (triethylamine), adsorbed whole. No atom of it is within bonding distance of the surface. It accepts 1 hydrogen bond.", "structure_from": "r²SCAN+rVV10 in our DFT code relaxed it, after a search with a learned potential. It's the lowest structure found in which the adsorbate stays whole, and its reactions, which may lead lower, weren't searched for. In that functional it lies at -0.89 eV from the clean slab and the free adsorbate.", "series": ["Core levels after adsorption of NEt3 on Si(100), changing how the surface is ended"], "slab": "The slab was cut from the bulk crystal, with 7 atomic layers and an H-capped back. The lowest 2 layers and their H are held. The best arrangements from annealing with the learned potential PET-MAD-S were at most 0.01 eV lower in DFT. Here its cell has 56 Si, 39 H, 4 O, 6 C and N in all, on 1.18 nm², which makes 0.85 of the added species per nm². The clean face is metastable, as a rearranged form of a slab of 84 atoms lies about 0.8 eV lower in r²SCAN+rVV10.", "definition": "A binding energy is the energy that takes one electron out of that atom's core shell, with the other electrons relaxed and the nuclei held, as in the main line of an X-ray photoelectron spectrum (XPS). It counts from the clean face's vacuum level, with the substrate's own lines held where they are on the clean face, as spectra are aligned in practice. A measured spectrum counts from the sample's Fermi level, and so lies several eV lower, so it's the distances between the lines here, the substrate's included, that compare with one. A shift is this line less the other, so that a positive one is a higher binding energy. Its initial-state part is the change in the depth of the shell's Kohn–Sham level without a hole, and its final-state part is the rest, which is negative where the hole is better screened. Satellites, multiplets and vibrations are left out.", "method": "Plane-wave PAW DFT in VASP 6.6.1, in r²SCAN, HSE06 and PBEsol, all on that one structure, with a cutoff of 450 eV, real-space projectors, Gaussian smearing of 0.05 eV, a shifted 2×2 mesh, and the Coulomb kernel cut off across the vacuum. The PAW files are Si_GW, H, O, C and N_GW. Each energy is the difference of two self-consistent total energies, with and without the hole (ΔSCF). The hole is spherical and has no spin, and the rest of the core is frozen. The runs have no spin. The electron leaves the slab. Our own classical correction turns the thin slab, with a hole in every cell, into a thick solid with one hole. It treats the hole as a charge in a layered dielectric (after Komsa and Pasquarello, Phys. Rev. Lett. 110, 095505, 2013), whose permittivity is the slab's own answer to a field in r²SCAN. With a hole the bands' fillings are held, with few or no empty bands, so VASP's warnings of too few bands and of their order are expected. The energy is minimised until a step gains under 3 meV, or for at most 16 steps (twice, if those still gain over 30), in PBEsol from the ground state's orbitals, and then in each other functional from the last one's. That aims at the state which grows out of the ground state, though where the hole pulls an empty level down, electrons can drift into it. HSE06 took one point of that mesh, plus r²SCAN's change from there to the whole mesh. Charges are Bader's, from critic2, and count the hole's own. They're only a rough guide to a shift, since a hole makes its atom's basin swell, and the border between two atoms of one element moves easily. So a species' gain of Bader electrons overstates what the hole draws from the slab, most of all where its atom is bonded to the surface. A bond here is a distance within about 0.4 Å of the sum of two covalent radii.", "scale": "The calculation gives only differences, so each functional is made to match one measured line of each element, which no shift depends on: N 1s at 405.52 eV in NH3 gas (as given by Jana and Herbert, 2023); C 1s at 290.84 eV in CH4 gas (as given by Wang and Chong, 2025); Si 2p3/2 at 107.1 eV in SiH4 gas (our estimate from the 107.3 eV that Ozaki et al., 2016 give for Si 2p, which we take for the doublet's centre).", "known_errors": "Our lab check was on bare and ended faces of Si, Ge, diamond and SiC, small organic molecules on Si and Ge, and bare III–V faces. r²SCAN missed 31 measured shifts between two lines of one element in one sample by 0.12 eV on average, or 25% of their mean size (HSE06 by 0.12 eV and PBEsol by 0.14 eV), and by 0.6 at most, and had the right sign in 24 of the 25 of 0.2 eV or more. It missed 6 distances between lines of unlike elements by 0.17 eV on average, or 0.06% (HSE06 by 0.16 eV and PBEsol by 0.24 eV), and by 0.3 at most. In a change of those from one species or surface to another it missed by 0.23 eV, or 25% of the changes' mean size. That met our own marks. On the molecules by which we chose the PAW files, r²SCAN's shifts differed on average from those of all-electron PySCF, whose whole core relaxes, by 0.04 eV for N (1%; 8 molecules; 0.02 eV in the final-state part alone), 0.05 eV for C (1%; 10 molecules; 0.03 eV in the final-state part alone) and 0.18 eV for Si (7%; 6 molecules; 0.11 eV in the final-state part alone). In tests on a few insulators and semiconductors, a line moved by 0.03 eV on average and 0.16 at most with the holes twice as far apart, at the same coverage (21 holes, in PBEsol); by 0.03 eV on average and 0.10 at most with a thicker slab (9 holes, in PBEsol); by 0.01 eV on average and 0.08 at most with a finer k-mesh (15 holes, in PBEsol); by 0.03 eV on average and 0.13 at most with a cutoff of 600 eV and exact projectors (9 holes, in r²SCAN). No shift of a surface species from a free molecule was checked against measurements, and such a one also has the error of the face's vacuum level. The lines are for this coverage, and include the field of the species in the other cells. In three PBEsol tests outside metals, a quarter of the coverage moved a line by 0.14 to 0.37 eV, or 14 to 27% of the species' change to the vacuum level. A line also depends on its structure: bonds 0.02 Å shorter moved one molecule's Hf 4f by 0.22 eV.", "substrate": {"about": "Its own lines are of a hole on one atom near the clean slab's middle, which is only 6 Å under its outermost atoms, moved by their initial-state shifts to the mean of that element's atoms there.", "binding_energy_eV": {"Si 2p3/2": {"r²SCAN": 103.57, "HSE06": 103.68, "PBEsol": 103.71}}, "standard_deviation_of_those_atoms'_levels_in_r²SCAN_eV": {"Si": 0.15}, "electronic_permittivity_in_the_slab's_middle_in_r²SCAN": 11.3, "change_of_the_vacuum_level_from_the_clean_face's_in_r²SCAN_eV": -0.52}, "lines": [{"line": "N 1s", "atom": "N1", "which_is": "N in NEt3 (which has no bond to the surface), bonded to 3 C", "atoms_like_it_with_itself": 1, "bond_lengths_ang": {"C": [1.47, 1.48, 1.48]}, "hydrogen_bonds": ["accepted from O, 1.52 Å from the H"], "height_over_the_clean_face's_outermost_heavy_atom_ang": 1.9, "binding_energy_eV": {"r²SCAN": 404.11, "HSE06": 404.18, "PBEsol": 404.25}, "shifts": [{"from": "free NEt3's N bonded to 3 C", "eV": {"r²SCAN": -0.06, "HSE06": -0.05, "PBEsol": -0.09}, "initial-state_part_in_r²SCAN_eV": 1.24, "final-state_part_in_r²SCAN_eV": -1.3}], "in_r²SCAN": {"bader_charge_without_and_with_the_hole_e": [-1.11, -1.13], "species'_gain_of_bader_electrons_with_the_hole": 0.13, "correction_for_the_hole's_images_already_included_eV": 3.26}}, {"line": "C 1s", "atom": "C2", "which_is": "C in NEt3 (which has no bond to the surface), bonded to 2 H, N and C", "atoms_like_it_with_itself": 3, "bond_lengths_ang": {"H": [1.09, 1.1], "N": [1.48], "C": [1.52]}, "height_over_the_clean_face's_outermost_heavy_atom_ang": 2.5, "binding_energy_eV": {"r²SCAN": 290.49, "HSE06": 290.54, "PBEsol": 290.49}, "shifts": [{"from": "free NEt3's C bonded to 2 H, N and C", "eV": {"r²SCAN": -0.55, "HSE06": -0.54, "PBEsol": -0.6}, "initial-state_part_in_r²SCAN_eV": 0.55, "final-state_part_in_r²SCAN_eV": -1.1}], "in_r²SCAN": {"bader_charge_without_and_with_the_hole_e": [0.38, -0.75], "species'_gain_of_bader_electrons_with_the_hole": 0.08, "range_of_the_like_atoms'_initial-state_shifts_from_this_one_eV": [-0.12, 0.17], "correction_for_the_hole's_images_already_included_eV": 3.33}}, {"line": "C 1s", "atom": "C3", "which_is": "C in NEt3 (which has no bond to the surface), bonded to 3 H and C", "atoms_like_it_with_itself": 3, "bond_lengths_ang": {"H": [1.09, 1.09, 1.09], "C": [1.52]}, "height_over_the_clean_face's_outermost_heavy_atom_ang": 2.6, "binding_energy_eV": {"r²SCAN": 289.72, "HSE06": 289.74, "PBEsol": 289.7}, "shifts": [{"from": "free NEt3's C bonded to 3 H and C", "eV": {"r²SCAN": -0.65, "HSE06": -0.63, "PBEsol": -0.7}, "initial-state_part_in_r²SCAN_eV": 0.51, "final-state_part_in_r²SCAN_eV": -1.16}], "in_r²SCAN": {"bader_charge_without_and_with_the_hole_e": [0.03, -1.1], "species'_gain_of_bader_electrons_with_the_hole": 0.07, "range_of_the_like_atoms'_initial-state_shifts_from_this_one_eV": [-0.01, 0.05], "correction_for_the_hole's_images_already_included_eV": 3.33}}], "agreement_of_the_functionals": {"shifts_whose_sign_they_agree_on": 2, "shifts_whose_sign_they_disagree_on": 0, "other_shifts_within_0.1_eV_of_zero_in_one_or_more": 1, "their_mean_span": "0.06 eV, or 13% of the shifts' mean size"}, "structure": {"about": "In Å, with z along the outward normal. The atoms with lines are numbered, and the rest of the species and the slab's nearest atoms follow.", "cell_ang": [[10.872, 0.0, 0.0], [0.0, 10.872, 0.0], [0.0, 0.0, 25.0]], "atoms": ["N1 0.00 0.00 0.00", "C2 1.34 -0.15 0.59", "C3 -0.32 2.45 0.60", "C 1.81 -1.60 0.65", "C -1.05 -0.50 0.91", "C -2.45 -0.36 0.35", "C -0.24 1.38 -0.48", "H 1.22 -2.20 1.33", "H 2.84 -1.63 0.99", "H 1.77 -2.06 -0.34", "H 1.37 0.29 1.59", "H 2.03 0.42 -0.04", "H -0.97 0.01 1.88", "H -0.83 -1.55 1.09", "H -2.78 0.68 0.31", "H -3.15 -0.91 0.99", "H -2.52 -0.77 -0.66", "H -1.15 1.37 -1.07", "H 0.58 1.61 -1.17", "H -0.49 3.42 0.14", "H 0.61 2.52 1.18", "H -1.14 2.27 1.30", "H -0.15 -0.91 -1.20", "H -3.05 1.67 -2.08", "O 2.84 1.64 -1.94", "H -0.24 4.40 -2.09", "O -0.41 -1.60 -1.96", "H 2.45 -3.83 -2.09", "H -2.02 -3.09 -1.70", "H 3.41 2.38 -1.69", "O -2.63 -3.80 -1.95", "Si -3.37 2.03 -3.50", "Si 2.07 -3.41 -3.48", "Si 0.29 -1.76 -3.43", "H 5.19 -1.03 -2.07", "Si 3.14 1.06 -3.48"]}, "run_times": ["the ground state of a slab in VASP, in PBEsol and then r²SCAN, with its answer to a field (106 atoms): 481 s on 16 vCPUs (Intel Xeon).", "the ground state of a slab in VASP, in PBEsol and then r²SCAN and then HSE06 (106 atoms): 706 s on 16 vCPUs (AMD EPYC).", "a core hole of a slab in VASP, in PBEsol and then r²SCAN, 3 runs (106 atoms): 263 to 490 s each on 16 vCPUs (AMD EPYC, Intel Xeon).", "a core hole of a slab in VASP, in PBEsol and then r²SCAN and then HSE06, 3 runs (106 atoms): 307 to 536 s each on 16 vCPUs (AMD EPYC)."]}